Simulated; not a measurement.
{"step": "Cu(Cp)* + H* → Cu* + CpH*", "abbreviations": {"CpH": "cyclopentadiene, C5H6", "Cp": "cyclopentadienyl, C5H5"}, "face": "Cu(111)", "about": "Part of a network of reactions for the thermal atomic layer deposition of Cu on itself. The slab was cut from the crystal at rev-vdW-DF2's lattice (a = 3.608 Å), and is 6.2 Å thick, with its lowest 50% of atoms held. In rev-vdW-DF2's tests of this slab with Cl, CO and an adatom, a finer k-mesh than the energies' moved an energy of adsorption by up to 0.02 eV (1.4%), a wider cell (where the site was the same) by 0.03 eV (2.2%), and more held layers by 0.04 eV (3.0%), where the percentages are of those energies' mean size.", "method": "Plane-wave PAW DFT in our DFT code. rev-vdW-DF2 made the structures and vibrations, from starts that learned potentials proposed, and r²SCAN+rVV10, optB88-vdW and RPBE are single points on those structures. optB88-vdW is close kin to rev-vdW-DF2, so their agreement shows little, and RPBE has no dispersion, so it binds large fragments too weakly. A star marks what is adsorbed. Each fragment is alone in its cell on a clean face, where a film that grows is crowded and rough. Energies are electronic, with no zero-point energy unless they say so. The slab is Cu64, with its lowest 32 atoms held, in a cell of 0.90 nm² by 22.5 Å, with a dipole correction. Its k-mesh is 2×2 shifted for structures and 4×4 shifted for energies, which are extrapolated from a Gaussian smearing of 0.2 eV. Each energy had a search for lower electronic states. rev-vdW-DF2's also tested for a magnet, and the other methods have spin only where it found one. Wavenumbers are with the slab held still, so by the reduced mass the stretch of a bond to one of its atoms is too low, by up to about half where that atom is much the lighter. Reactants and products are each at their lowest found, and apart, from runs that aren't among those timed here. Atoms count as bonded within 1.22 times the sum of their covalent radii plus 0.1 Å, and hollows of different stacking aren't told apart.", "search": "The learned potential PET-MAD began 64 scans, and refined the lowest. Another learned potential climbed from 32 copies of the lowest tops. DFT tried 2 of the lowest paths, and a lower one may exist. Moves between sites and conformers are taken to be faster than the step. One calculator jumped between all these structures, which is the likely cause of any warning on its trajectory's energy.", "known_errors": ["Against 15 barriers of small molecules on Ru, Rh, Ir and NiAl, derived from measurements (three are those of functionals that match molecular beams, one of them RPBE), the mean absolute error was 0.41 eV (46% of the mean size) in rev-vdW-DF2, 0.50 (55%) in r²SCAN+rVV10, 0.35 (39%) in optB88-vdW and 0.16 (18%) in RPBE. On average rev-vdW-DF2 put the 7 from the gas 0.56 eV (77%) too low, the 5 splittings on the surface 0.29 eV (31%) too low and the 3 recombinations 0.28 eV (22%) too high. In rev-vdW-DF2, 29 differences between them of over 0.2 eV (0.87 on average) were 58% off, and 86% had the right sign. So rev-vdW-DF2 missed our pass mark (0.2 eV and 25%, with differences under 50% off and 85% right in sign). RPBE met it. Trends between faces are barely tested. No measured case had a halogen, a precursor or a large ligand, or was on Mo or a silicide.", "In all 26 whole reactions that were checked against tabulated enthalpies (of metal halides, carbonyls and RuO₄), all four methods put the way from the gaseous precursor to the film too far uphill, by a mean 1.6 to 1.9 eV a molecule (47% to 57% of the mean size). Their spread doesn't show this error, and how it's shared among the steps is unknown.", "A random 162 steps were searched again on PET-MAD alone, about three times as hard and from another seed. In rev-vdW-DF2 its top was over 0.1 eV lower (about 14% of a typical barrier) in 24, and that much higher in 11. Only 10 of the lower ones were converged saddles that lead to the products, and those were at most 0.5 eV lower.", "As a test of the program alone, VASP made r²SCAN+rVV10 single points on the same structures for 1099 steps of smaller fragments without spin. Its barriers differed from our DFT code's by a mean 0.004 eV (0.6% of their mean size), and by at most 0.03."], "outcome": "On the lowest proposed path DFT couldn't converge this step's saddle, so the barrier is only an estimate, which may be too high or too low. The top is no stationary point: DFT relaxed it with its reacting coordinates held where PET-MAD's path was highest, and with springs on any other bond within the adsorbate that was about to part. ", "reaction_energy_eV": {"rev-vdW-DF2": 0.57, "r²SCAN+rVV10": 0.73, "optB88-vdW": 0.54, "RPBE": 1.02, "range": "0.48 eV, 67% of their mean size (0.19 eV without RPBE)", "signs": "agree"}, "in_rev-vdW-DF2": {"apart": {"Cu(Cp)*": "Cu to 3 Cu", "H*": "H to 3 Cu", "Cu*": "Cu to 3 Cu", "CpH*": "C to 1 Cu (×4)"}, "at_the_top": {"bonds_to_the_slab_Å": {"Cu1–Cu(s)": [2.34, 2.36, 2.5], "C6–Cu(s)": [2.26], "H12–Cu(s)": [1.75]}, "own_bonds_Å": {"C2–C4": 1.47, "C4–C6": 1.41, "C6–C8": 1.45, "C2–C10": 1.47, "C8–C10": 1.39}, "bader_charge_e": -0.29, "bader_charges_e": {"Cu1": -0.06, "C2": -0.09, "C4": -0.11, "C6": -0.11, "C8": -0.09, "C10": -0.09}, "work_function_eV": {"clean": 5.02, "with_it": 4.01}, "d_band_centre_of_the_bonded_atoms_when_clean_eV": -2.44, "largest_move_of_a_slab_atom_Å": 0.15, "wavenumbers_cm-1": "1099i 53 60 74 80 105 114 167 178 222 526 558 669 685 764 778 795 814 852 937 943 969 1017 1038 1069 1215 1258 1273 1335 1367 1429 3036 3093 3101 3108 3117"}}, "run_times": ["a search for a fragment's poses with the learned potential PET-MAD (75 atoms): 549 s on 16 vCPUs (AMD EPYC).", "a search for a step's saddles with the learned potential PET-MAD (76 atoms): 6,258 s on 16 vCPUs (Intel Xeon).", "rev-vdW-DF2 search for a saddle and its ends in our DFT code, with the learned potential PET-MAD choosing the steps (76 atoms): 6,588 s on 16 vCPUs (Intel Xeon).", "rev-vdW-DF2 relaxation of a slab in our DFT code (64 atoms): 33 s on 16 vCPUs (AMD EPYC).", "rev-vdW-DF2 single point on a slab in our DFT code, with a search for lower electronic states, 3 runs (64 to 76 atoms): 61 to 527 s each on 16 vCPUs (AMD EPYC, Intel Xeon).", "r²SCAN+rVV10 single point on a slab in our DFT code, with a search for lower electronic states, 2 runs (64 to 76 atoms): 156 to 244 s each on 16 vCPUs (AMD EPYC, Intel Xeon).", "optB88-vdW single point on a slab in our DFT code, with a search for lower electronic states, 2 runs (64 to 76 atoms): 51 to 80 s each on 16 vCPUs (AMD EPYC, Intel Xeon).", "RPBE single point on a slab in our DFT code, with a search for lower electronic states, 2 runs (64 to 76 atoms): 42 to 56 s each on 16 vCPUs (AMD EPYC).", "searches for saddles and their ends with a learned potential, and not DFT (76 atoms): 25 s on one shared H100.", "rev-vdW-DF2 force constants of an adsorbate by finite differences in our DFT code, 2 runs (76 atoms): 467 to 767 s each on 16 vCPUs (AMD EPYC, Intel Xeon)."]}